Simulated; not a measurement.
{"formula": "Dy6NiCl10", "space_group": "P-1", "property": "electric field gradients and quadrupole couplings", "method": {"name": "r²SCAN+rVV10", "program": "our DFT code", "known_error": "In our tests on 74 crystals, 83 quadrupole couplings of various elements lay typically 10% from the measured ones, and within 25% four times in five, though small ones can be far off."}, "notes": ["The gradients are for atoms at rest. Vzz is the tensor's principal value of largest size. A coupling is the size of eQVzz/h, for the isotope's tabulated quadrupole moment Q (Stone, IAEA, INDC(NDS)-0833, 2021). A site's number counts its element's sites in the structure's order.", "The gradient at Ni is less sure than the known error says. In our repeats of gradients over 0.3 × 10²¹ V/m² that passed our other checks, our DFT code's and VASP's sizes differed by over a quarter at 17 of 48 sites of Ni and 12 of 44 of Ir, against 4% of all others.", "Any hyperfine field from the 4f moments of Dy is left out.", "The remaining notes are on the crystal's structure and ground state.", "Dy is calculated as trivalent, with its 4f electrons held in the core, so their moment and levels are left out. Its PAW file is pslibrary's, regenerated with an added f projector that was set by agreement with VASP.", "Dy is really divalent in salts such as its diiodide, but is held trivalent here. So this crystal may really lie above a mixture that holds Dy²⁺."], "caution": "Some of these results are doubtful; see the notes after them.", "structure": {"cell": {"a": 6.924, "b": 8.636, "c": 8.624, "alpha": 109.96, "beta": 97.09, "gamma": 107.17}, "sites": [["Dy", "2i", 0.0195, 0.6879, 0.8939], ["Dy", "2i", 0.1321, 0.0474, 0.7497], ["Dy", "2i", 0.3744, 0.1481, 0.1931], ["Ni", "1a", 0, 0, 0], ["Cl", "2i", 0.0926, 0.3707, 0.8297], ["Cl", "2i", 0.1974, 0.7317, 0.637], ["Cl", "2i", 0.2592, 0.0789, 0.4601], ["Cl", "2i", 0.3769, 0.4741, 0.2813], ["Cl", "2i", 0.4455, 0.8227, 0.0798]], "relaxed_in": "r²SCAN+rVV10", "starting_structure": "a guess, made by putting other elements into another crystal's structure, and relaxing or resizing it with learned potentials"}, "values": {"sites": {"Dy1": {"Vzz_1e21_V_per_m2": null}, "Dy2": {"Vzz_1e21_V_per_m2": null}, "Dy3": {"Vzz_1e21_V_per_m2": null}, "Ni": {"Vzz_1e21_V_per_m2": -1.32, "asymmetry": 0.73, "isotope": "61Ni", "quadrupole_coupling_size_MHz": 5.15, "highest_NQR_line_MHz": 2.8}, "Cl1": {"Vzz_1e21_V_per_m2": -4.79, "asymmetry": 0.83, "Vzz_axis": "at 86° to its shortest bond (to Dy)", "isotope": "35Cl", "quadrupole_coupling_size_MHz": 9.47, "highest_NQR_line_MHz": 5.25}, "Cl2": {"Vzz_1e21_V_per_m2": -1.58, "asymmetry": 0.77, "Vzz_axis": "at 47° to its shortest bond (to Dy)", "isotope": "35Cl", "quadrupole_coupling_size_MHz": 3.13, "highest_NQR_line_MHz": 1.71}, "Cl3": {"Vzz_1e21_V_per_m2": -4.73, "asymmetry": 0.83, "Vzz_axis": "at 86° to its shortest bond (to Dy)", "isotope": "35Cl", "quadrupole_coupling_size_MHz": 9.35, "highest_NQR_line_MHz": 5.19}, "Cl4": {"Vzz_1e21_V_per_m2": -2.23, "asymmetry": 0.45, "Vzz_axis": "at 87° to its shortest bond (to Dy)", "isotope": "35Cl", "quadrupole_coupling_size_MHz": 4.4, "highest_NQR_line_MHz": 2.27}, "Cl5": {"Vzz_1e21_V_per_m2": 2.23, "asymmetry": 0.8, "Vzz_axis": "towards a neighbouring Dy", "isotope": "35Cl", "quadrupole_coupling_size_MHz": 4.41, "highest_NQR_line_MHz": 2.43}}}, "ground_state": {"method": "r²SCAN+rVV10", "program": "our DFT code", "energy_above_hull_meV_per_atom": 0, "magnetic_order_without_4f_moments": "none"}, "notes_on_the_results": {"notes": ["In 10²¹ V/m², Vzz comes out as −14.1 (asymmetry 0.35) at Dy1, −16.0 (asymmetry 0.50) at Dy2 and −15.9 (asymmetry 0.53) at Dy3. That isn't given as a value, since the 4f electrons are frozen as a round shell, which leaves out their own gradient.", "By Löwdin's projections, Cl1's p orbital along the axis of Vzz holds 1.88 electrons, and the two across it 1.79 each on average; Cl3's p orbital along the axis of Vzz holds 1.87 electrons, and the two across it 1.79 each on average; Cl5's p orbital along the axis of Vzz holds 1.77 electrons, and the two across it 1.82 each on average. These counts move charge from anions to cations, so they compare only between sites with like neighbours, and to about 0.03 electron. In our tests an imbalance of under 0.2 electron followed the gradient poorly.", "Where the asymmetry is near 1, Vzz's sign and axis say little.", "The remaining notes are on the crystal's structure and ground state.", "In r²SCAN+rVV10, a gap as narrow as this crystal's is often half the real one, or less."]}, "run_times": {"this_property": ["Our DFT code, r²SCAN+rVV10 single point with electric field gradients (17 atoms, 96 k-points): 24 s on 16 vCPUs (AMD EPYC).", "Our DFT code, r²SCAN+rVV10 single point (17 atoms, 96 k-points): 20 s on 16 vCPUs (AMD EPYC).", "Together these used 12 vCPU-minutes."]}}